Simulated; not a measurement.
{"formula": "BaZnF4", "space_group": "Cmc2_1", "property": "Seebeck coefficient against doping and temperature", "of": {"carriers": "electrons"}, "method": {"name": "Boltzmann equation at a constant relaxation time, on HSE06's bands with spin–orbit coupling, as our own script fitted them to its levels and r²SCAN's", "program": "The DFT code and BoltzTraP2 26.3.1"}, "notes": ["BoltzTraP2 interpolated the bands from 212 k-points that symmetry leaves distinct, and misses further points near the edges by about 1 meV.", "Each mass is that of one parabolic band with as many electrons and the same conductivity or Seebeck coefficient.", "The values without an axis are for grains of all orientations side by side.", "While one sign of carrier conducts, the coefficient depends on how the relaxation time changes with energy, and not on its length. The second set of values has scattering in proportion to the density of states, which in doped crystals missed measurements by more, nearly always falling short, and sometimes had the wrong sign.", "The highest power factor is sought among the dopings of 10¹⁷ to 10²¹ per cm³ that give the coefficient the carriers' own sign, and leave the Fermi level within 0.5 eV of the gap.", "Doping only moves the Fermi level in the static crystal's bands, which is crude at 10²¹ per cm³. Phonon drag and polarons are left out, and whether the crystal can be so doped or so heated isn't calculated.", "The remaining notes are on the crystal's structure and ground state.", "The gap of a halide in r²SCAN is typically 25 to 35% too narrow, by our tests."], "caution": "Some of these results are doubtful; see the notes after them.", "values": {"net_doping_per_cm3": [1e+18, 1e+19, 1e+20, 1e+21], "seebeck_coefficient_microvolt_per_K": {"300 K": [-409, -217, -71, null], "600 K": [-499, -303, -128, null], "900 K": [-552, -355, -170, null]}, "seebeck_coefficient_with_scattering_by_density_of_states_microvolt_per_K": {"300 K": [-360, -174, -46, null], "600 K": [-450, -256, -91, null], "900 K": [-502, -306, -127, null]}, "seebeck_coefficient_by_axis_microvolt_per_K": {"a": {"300 K": [-409, -218, -71, null], "600 K": [-499, -304, -128, null], "900 K": [-553, -356, -172, null]}, "b": {"300 K": [-408, -217, -70, null], "600 K": [-497, -302, -126, null], "900 K": [-549, -352, -167, null]}, "c": {"300 K": [-409, -218, -71, null], "600 K": [-499, -303, -128, null], "900 K": [-553, -356, -171, null]}}, "conductivity_over_relaxation_time_1e18_per_ohm_m_s": {"300 K": [0.054, 0.54, 5.2, null], "600 K": [0.052, 0.52, 5.1, null], "900 K": [0.051, 0.51, 5.0, null]}, "conductivity_over_relaxation_time_by_axis_1e18_per_ohm_m_s": {"a": {"300 K": [0.054, 0.54, 5.2, null], "600 K": [0.053, 0.53, 5.2, null], "900 K": [0.052, 0.52, 5.1, null]}, "b": {"300 K": [0.051, 0.5, 4.8, null], "600 K": [0.049, 0.49, 4.7, null], "900 K": [0.047, 0.47, 4.6, null]}, "c": {"300 K": [0.057, 0.56, 5.5, null], "600 K": [0.055, 0.55, 5.4, null], "900 K": [0.054, 0.54, 5.3, null]}}, "fermi_level_above_the_conduction_band_bottom_eV": {"300 K": [-0.06, 0.01, 0.15, null], "600 K": [-0.17, -0.04, 0.13, null], "900 K": [-0.3, -0.12, 0.1, null]}, "conductivity_mass_in_electron_masses": {"300 K": [0.52, 0.53, 0.54, null], "600 K": [0.54, 0.54, 0.55, null], "900 K": [0.55, 0.55, 0.56, null]}, "seebeck_mass_in_electron_masses": {"300 K": [0.52, 0.52, 0.52, null], "600 K": [0.52, 0.52, 0.53, null], "900 K": [0.52, 0.52, 0.53, null]}, "highest_power_factor_over_relaxation_time_1e10_W_per_m_K2_s": {"300 K": 3.0, "600 K": 8.3, "900 K": 15}, "doping_at_that_power_factor_per_cm3": {"300 K": 3e+19, "600 K": 9e+19, "900 K": 2e+20}, "seebeck_coefficient_at_that_power_factor_microvolt_per_K": {"300 K": -129, "600 K": -135, "900 K": -136}, "gap_of_these_bands_eV": 7.13}, "structure": {"cell": {"a": 4.212, "b": 14.497, "c": 5.823}, "sites": [["Ba", "4a", 0, 0.1463, 0], ["Zn", "4a", 0, 0.4122, 0.0375], ["F", "4a", 0, 0.0777, 0.5483], ["F", "4a", 0, 0.3012, 0.2394], ["F", "4a", 0, 0.3312, 0.767], ["F", "4a", 0, 0.4718, 0.3615]], "relaxed_in": "r²SCAN", "starting_structure": "a measured one from the Crystallography Open Database"}, "ground_state": {"method": "r²SCAN", "program": "dft", "energy_above_hull_meV_per_atom": 2, "magnetic_order": "none"}, "notes_on_the_results": {"notes": ["The bands are r²SCAN's, corrected by a fit to HSE06's own levels at 42 k-points. Near the edges the fit misses a point that is left out of it by about 4 meV, on average.", "The bands have a gap of 7.13 eV, against a gap of 5.43 eV in r²SCAN with spin–orbit coupling.", "Within 0.3 eV of their bottom, the conduction bands have minima at Γ (one valley).", "A null Seebeck coefficient at one doping is where the Fermi level would lie over 0.5 eV beyond the gap, which wasn't calculated."], "on_the_method": {"known_error": "In our only tests with gaps over 1 eV in r²SCAN, on three oxides and TiCoSb, whose gaps reach 2.2 eV, it fell short of all 14 measured coefficients, typically by a third."}}, "run_times": {"this_property": ["r²SCAN+SOC single point with band energies, 6 runs (12 atoms, 48 k-points): from 12 s (bands at 12 k-points) to 35 s (bands at 82 k-points) on 16 vCPUs (AMD EPYC), summing to 2.2 min.", "Gaussian-process model of a hybrid's correction to the bands, 3 runs: 2 s each on 4 vCPUs (AMD EPYC), summing to 6 s.", "HSE06+SOC single point with band energies, 2 runs (12 atoms, 36 k-points, light settings): 3.0 min (bands at 12 k-points) and 3.9 min (bands at 18 k-points) on 16 vCPUs (AMD EPYC).", "BoltzTraP2, band interpolation and Boltzmann transport (12 atoms, 14 bands, 212 irreducible k-points): 7 s on 4 vCPUs (AMD EPYC).", "BoltzTraP2, band interpolation and search for valleys (12 atoms, 14 bands, 212 irreducible k-points): 4 s on 4 vCPUs (AMD EPYC).", "Together these used 2.4 vCPU-hours."]}}